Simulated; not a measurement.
{"formula": "Ta5Mo2", "space_group": "C2/m", "property": "optical response and colour of a metal", "method": {"name": "r²SCAN", "program": "dft", "known_error": "In our tests on 21 metals, its reflectance near 633 nm missed the measured one by 4 percentage points in the median, but by 19 to 28 in copper, TiN and AuAl₂, and in an earlier test by 38 in VN."}, "notes": ["The spectrum is that of independent particles, without local fields or spin–orbit coupling. The free electrons' damping isn't calculated, but taken as 0.1 eV. The transitions between bands are smeared by 0.1 eV, and their lifetimes, which would smooth peaks and dips, are left out.", "A reflectance is a flat surface's at normal incidence, and the colour is that of its mirror reflection in daylight. They and ε are means over polarisations. The film is free-standing and has that mean ε, and the sunlight is AM1.5G. The sphere is far smaller than the wavelength, and a value for a range is a mean over photon energy.", "The lowest plasmon is taken as the first energy at which ε₁ rises through zero with an ε₂ under 2, or under 5 if that zero is sharp. The strongest peak of energy loss can lie far higher. Over 8 eV ε₁ often grazes zero, so the plasmon can be many eV wide, and another zero could have counted. Its energy hasn't been tested against measurement."], "caution": "The crystal's structure or ground state is in some doubt; see the notes after the results.", "values": {"unscreened_plasma_energy_of_free_electrons_eV": 6.27, "least_unscreened_plasma_energy_over_polarisations_eV": 5.37, "polarisation_of_plasmon_and_onset": "in the direction in which the crystal conducts best", "lowest_plasmon_eV": 22.91, "interband_onset_eV": null, "reflectance_percent": {"450 nm": 51, "550 nm": 53, "633 nm": 54, "650 nm": 54}, "permittivity_at_633_nm": {"ε1": -0.46, "ε2": 20}, "interband_ε2": {"0.5 eV": 106, "0.75 eV": 54, "1 eV": 31, "1.25 eV": 22, "1.5 eV": 18, "2 eV": 20, "3 eV": 19, "5 eV": 17}, "plasmonic_quality_−ε1/ε2_at_633_nm": 0.02, "colour_CIELAB": {"L*": 78, "a*": 0, "b*": 2, "C*": 2}, "sunlight_absorbed_by_an_opaque_piece_percent": 35, "daylight_through_a_10_nm_film_percent": 22, "width_of_hyperbolic_range_eV": 0.0, "absorption_of_a_small_sphere_in_water_um2_per_um3": {"400 to 700 nm": 13, "700 to 1350 nm": 4.9}, "mean_interband_ε2_from_800_to_2500_nm": 40}, "structure": {"cell": {"a": 10.283, "b": 3.24, "c": 7.346, "beta": 98.94}, "sites": [["Ta", "2a", 0, 0, 0], ["Ta", "4i", 0.1419, 0, 0.4173], ["Ta", "4i", 0.4188, 0, 0.2862], ["Mo", "4i", 0.2866, 0, 0.8619]], "relaxed_in": "r²SCAN", "starting_structure": "a calculated one from the Alexandria database"}, "ground_state": {"method": "r²SCAN", "program": "dft", "energy_above_hull_meV_per_atom": 42, "magnetic_order": "none"}, "notes_on_the_results": {"notes": ["The free electrons' plasma energy is 6.27 eV (7.3 along b, 6.0 at 29° from c and 5.4 at 38° from a). The plasmon is given for light polarised in the direction in which the crystal conducts best. That polarisation's ε₁ first rises through zero at 2.08 eV, but with an ε₂ of 20 that is too damped to count as a plasmon. The lowest zero that is sharp, or has little loss, is the plasmon at 22.91 eV.", "For light polarised in the direction in which the crystal conducts best, the ε₂ of the transitions between bands is already over 1 at 0.3 eV, the lowest energy that is looked at, so no onset is given. A clear window, in which it stays under 1 just above the plasmon, is looked for only where the plasmon lies under 5 eV.", "The absorption of a small sphere of it in water has no strong, clear peak between 0.5 and 5 eV, but rises to 31 μm² per μm³ by 5 eV. The sphere's plasmon needs ε₁ near −3.5 and a small ε₂.", "From 3.30 eV to 4.58 eV, ε₁ is negative for one polarisation and positive for another, and that is the widest of several such stretches. But to count as hyperbolic it has to be larger in size than ε₂ in both, and no such range is 0.05 eV wide. Within that stretch it comes nearest at 3.88 eV, where ε is −1.8 + 16i at 10° from c and 1.4 + 16i nearly perpendicular to the bc plane.", "The remaining notes are on the crystal's structure and ground state.", "The crystal lies 42 meV per atom above another structure of this formula, one from Alexandria in space group C2/m too but with its atoms arranged differently."]}, "run_times": {"this_property": ["r²SCAN single point with independent-particle optics (7 atoms, 540 k-points, 270-point k-mesh for the optics, 121 bands, k·p interpolation between the k-points): 3.3 min on 4 vCPUs (Intel Xeon)."]}}